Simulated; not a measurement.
{"formula": "As8Te9", "space_group": "R-3m", "property": "relaxed structure and formation energy", "method": {"name": "r²SCAN+rVV10", "program": "dft", "known_error": "On layered crystals in our tests, it missed measured formation enthalpies by 0.08 eV per atom and volumes by 1.9% on average. Its competing phases and elements may have used any of our builds. Put on one zero, their energies agreed within 0.13 meV per atom in nine of ten, but about one magnetic run in fifty ended in another state."}, "notes": ["The values with spin–orbit coupling rest on a further run, with no atom moved. All the others leave it out.", "The hull is built from a list of measured and predicted phases of these elements, in the same method. Most of those were relaxed by a learned potential and then loosely by DFT, which in a few left the potential's cell as it was.", "The states at the Fermi level are averaged over about 0.1 eV.", "A label such as As1 counts that element's sites, in the structure's order.", "The formation energy is relative to grey As and trigonal Te."], "caution": "Some of these results are doubtful; see the notes after them.", "values": {"formation_energy_eV_per_atom": 0.025, "energy_above_hull_meV_per_atom": 31, "cohesive_energy_eV_per_atom": 2.74, "band_gap_eV": 0.0, "states_at_fermi_level_per_eV_per_atom": 0.03, "unenhanced_sommerfeld_coefficient_mJ_per_K2_per_mol_of_atoms": 0.07, "density_g_per_cm3": 6.28, "volume_Å3_per_atom": 27.19, "magnetic_order": "none", "formation_energy_with_spin_orbit_eV_per_atom": 0.028, "band_gap_with_spin_orbit_eV": 0.0, "states_at_fermi_level_with_spin_orbit_per_eV_per_atom": 0.03, "dimensions_of_bonding": 2, "is_polar": false, "nearest_neighbours_Å": {"As–As": 2.63, "As–Te": 2.82}, "neighbours": {"As1, As3 and As4": "6 Te at 2.82 to 2.98 Å", "As2": "3 As at 2.63 Å", "Te1 and Te3": "6 As at 2.97 to 2.98 Å", "Te2, Te4 and Te5": "3 As at 2.82 Å"}, "lowest_mixture_of_other_formulas": [{"formula": "As2Te3", "space_group": "C2/m", "share_of_atoms": 0.882, "formation_energy_eV_per_atom": -0.007, "structure_is_from": "the Materials Project"}, {"formula": "As", "share_of_atoms": 0.118}], "energy_above_that_mixture_meV_per_atom": 31}, "structure": {"cell": {"a": 4.025, "c": 98.852}, "sites": [["As", "6c", 0, 0, 0.1202], ["As", "6c", 0, 0, 0.1729], ["As", "6c", 0, 0, 0.3521], ["As", "6c", 0, 0, 0.4159], ["Te", "3a", 0, 0, 0], ["Te", "6c", 0, 0, 0.0664], ["Te", "6c", 0, 0, 0.232], ["Te", "6c", 0, 0, 0.2984], ["Te", "6c", 0, 0, 0.4697]], "relaxed_in": "r²SCAN+rVV10", "before_relaxation": {"source": "a guess, made by putting other elements into another crystal's structure, and relaxing or resizing it with learned potentials", "space_group": "R-3m", "cell": {"a": 4.015, "c": 103.93}, "sites": [["As", "6c", 0, 0, 0.119], ["As", "6c", 0, 0, 0.1725], ["As", "6c", 0, 0, 0.3514], ["As", "6c", 0, 0, 0.4163], ["Te", "3a", 0, 0, 0], ["Te", "6c", 0, 0, 0.0673], ["Te", "6c", 0, 0, 0.2323], ["Te", "6c", 0, 0, 0.2996], ["Te", "6c", 0, 0, 0.4679]]}}, "notes_on_the_results": {"notes": ["DFT reaches this structure both by itself and after a learned potential has taken the relaxation's first steps. No distortion of lower symmetry was looked for, except any that an order of spins or orbitals brings, so the crystal may be unstable against one.", "Through their 6 As, Te1 and Te3 each share edges with 12 Te, and corners with 6 Te (Te–As–Te 176°). Through their 3 As, Te2, Te4 and Te5 each share edges with 3 Te, and corners with 9 Te (Te–As–Te 91 to 176°).", "The strongest bonds, judged by their lengths, form layers, and the shortest contact between those is As–Te at 3.33 Å.", "Learned potentials relaxed some other structures of this formula and put them higher, and DFT didn't calculate them, so one may still be lower.", "No moments survive from a start with parallel spins.", "It has no gap, as the valence and conduction bands overlap, by at least 0.26 eV.", "With spin–orbit coupling it has no gap, as the valence and conduction bands touch. Without it there is none, as they overlap by at least 0.26 eV."]}, "run_times": {"relaxation_and_ground_state": ["The learned potential PET-MAD, first guess at the structure, which DFT may not use (17 atoms): 17 s on 4 vCPUs (AMD EPYC).", "r²SCAN+rVV10 single point, 3 runs (17 atoms, spin-polarised): from 6 s to 10 s (both of those: 49 k-points) on 16 vCPUs (AMD EPYC), summing to 25 s.", "r²SCAN+rVV10 single point (17 atoms, 100 k-points, light settings): 15 s on 4 vCPUs (AMD EPYC).", "r²SCAN+rVV10 relaxation, 5 runs (17 atoms): from 10 s (49 k-points, 5 steps) to 31 s (256 k-points, 6 steps) on 16 vCPUs (AMD EPYC), summing to 84 s.", "r²SCAN+rVV10 single point with band energies, 3 runs (17 atoms, 100 k-points): from 9 s (bands at 22 k-points) to 15 s (bands at 60 k-points) on 16 vCPUs (AMD EPYC), summing to 36 s.", "r²SCAN+rVV10 single point with density of states (17 atoms, 49 k-points, 392-point k-mesh for the density of states): 18 s on 16 vCPUs (AMD EPYC).", "r²SCAN+rVV10+SOC single point with density of states (17 atoms, 49 k-points, 392-point k-mesh for the density of states): 5.2 min on 16 vCPUs (AMD EPYC).", "r²SCAN+rVV10+SOC single point with band energies (17 atoms, 49 k-points, bands at 10 k-points): 19 s on 16 vCPUs (Intel Xeon).", "Together these used 2.2 vCPU-hours."]}}